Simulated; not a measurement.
{"formula": "BaV2(P2O7)2", "space_group": "P-1", "property": "vacancy", "of": {"defect": "O vacancy", "site": ["O", "2i", 0.261, 0.601, 0.6589], "charge": 0}, "method": {"name": "r²SCAN+U (U = 1 eV on V) supercell, relaxed in a fixed cell", "program": "dft", "known_error": ""}, "notes": ["It is in a ferromagnetic supercell of 105 atoms that repeats every 10.9 Å.", "With a U, the energy of elemental O has a shift that is fitted to measured formation enthalpies.", "In the compound the chemical potential of O is at most its element's, and wherever it is lower, the vacancy costs less by as much.", "Only the neutral defect was calculated, though in a crystal with a gap a charged one may cost less.", "An element's sites are numbered in the order in which the structure lists them.", "The remaining notes are on the crystal's structure and ground state.", "In our tests on oxides, the gap in r²SCAN with a U missed measured ones by 0.5 eV on average, and was about as often too wide as too narrow.", "r²SCAN+U can choose the wrong magnetic order, or give one to a crystal that really has none."], "caution": "Some of these results are doubtful; see the notes after them.", "structure": {"cell": {"a": 6.158, "b": 6.31, "c": 7.912, "alpha": 96.44, "beta": 101.26, "gamma": 105.72}, "sites": [["Ba", "1a", 0, 0, 0], ["V", "2i", 0.3789, 0.6946, 0.2296], ["P", "2i", 0.1854, 0.47, 0.8096], ["P", "2i", 0.4792, 0.2468, 0.3341], ["O", "2i", 0.0628, 0.6764, 0.2612], ["O", "2i", 0.2176, 0.6462, 0.9674], ["O", "2i", 0.261, 0.601, 0.6589], ["O", "2i", 0.3108, 0.3609, 0.2429], ["O", "2i", 0.3355, 0.3144, 0.8463], ["O", "2i", 0.4327, 0.0233, 0.2175], ["O", "2i", 0.472, 0.2314, 0.521]], "relaxed_in": "r²SCAN+U (U = 1 eV on V)", "starting_structure": "a calculated one from the Materials Project"}, "values": {"formation_energy_with_its_atom_put_in_its_element_eV": 4.59, "element_as": "O₂'s fitted energy", "change_of_net_moment_muB": 0.0}, "ground_state": {"method": "r²SCAN+U", "program": "dft", "energy_above_hull_meV_per_atom": 0, "magnetic_order": "ferromagnetic", "kind_of_order_is_decided_in_this_method": false}, "notes_on_the_results": {"notes": ["Of the sites that DFT relaxed, the cheapest is O3.", "Relaxing moves the nearest atoms: 2 P by 0.23 Å inwards on average. The distances that shorten by 0.4 Å or more, to under 3.6 Å, are 1 P–P from 2.85 to 2.30 Å and 2 O–P from 4.03 to 3.38 Å.", "The crystal's gap in r²SCAN+U is 1.57 eV, and the vacancy leaves no level deep in it, and no free electrons or holes. Its filled levels lie in the valence band or near it, so any electrons that it frees lie that low, which doesn't rule out a deep donor.", "Taken as a simple anion's, the vacancy frees two electrons. A U can hold them on single atoms, so relaxations were started with them on chosen atoms, and with none chosen. In the lowest, no single atom with a U takes up much of them. Every start ended in that state. Other placements may be lower.", "A learned potential (PET-OMat) gave DFT its first guesses, and found no other low minimum by pushing the atoms around this vacancy. Also relaxed: O7, 0.14 eV higher (its largest move is P's 0.31 Å and its shortest new contact is P–V at 2.88 Å); O1, 0.18 eV higher (its largest move is O's 0.31 Å and its shortest new contact is P–V at 2.81 Å); O5, 0.28 eV higher (its largest move is P's 0.28 Å); O2, 0.33 eV higher; O6, 0.39 eV higher; O4, 0.40 eV higher.", "The remaining notes are on the crystal's structure and ground state.", "The magnetic order is undecided, since the lowest states are too close to rank with confidence.", "The gap depends on the order: in r²SCAN+U and on the same k-points, another state, with opposed spins and no net moment, has a gap that is 0.18 eV wider."]}, "run_times": {"this_property": ["The learned potential PET-OMat, relaxations of a supercell with a vacancy (104 atoms, 7 defect positions): 2.5 min on 16 vCPUs (AMD EPYC).", "r²SCAN+U relaxation in a fixed cell, 22 runs (8 k-points, spin-polarised): from 3.6 min (104 atoms, 8 steps) to 8.2 min (104 atoms, 10 steps) on 16 vCPUs, summing to 1.9 h.", "r²SCAN+U single point, 4 runs (spin-polarised): from 11 s (21 atoms, 40 k-points) to 2.2 min (104 atoms, 12 k-points) on 16 vCPUs (Intel Xeon), summing to 4.6 min.", "Together these used 32 vCPU-hours.", "Its runs, timed or not, include those on the perfect crystal, but not any shared ones behind its element's energy."]}}